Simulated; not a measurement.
{"formula": "C13H7F4N", "space_group": "Pc", "property": "orbital make-up of the electronic states", "method": {"name": "r²SCAN+rVV10, with Löwdin's projections of the states", "program": "our DFT code", "known_error": "In our tests on 61 crystals, our DFT code and VASP agreed within 0.05 eV on a centre and 1 point on a share nine times in ten, but another choice of orbitals often changes a share by 10 to 60% of itself, and typically moves a centre by 0.1 eV, or by 0.3 for an early metal's d and 0.7 for a metal's p."}, "notes": ["Our DFT code projects the states on free atoms' orbitals, made orthogonal by Löwdin's method, and our own script averages over energy, so counts and shares are approximate.", "A shell's centre is the mean energy of the middle 80% of its filled states, over all its element's atoms, and its marks are the means around their 10% and 90% points. Its count includes its share of the bonds, so a formally empty shell has one too.", "What a shell has below the lowest energy that is counted, as in the 2s bands of N, O and F, is left out, so its count can be short.", "Energies are from the valence-band top, and states are counted down to −12 eV. A shell may have gaps between its marks, so its centre is a mean and needn't be a level. Weight in a distant band can pull a mark far out, and the centre too.", "The shares of the highest filled and the lowest empty state are means over any states that are degenerate with them. Those within 0.3 eV can differ, since a flatter band nearby can outweigh that state.", "The rest of the states lies in shells that aren't named, such as most elements' outer s, or in no orbital, as between the atoms.", "The remaining notes are on the crystal's structure and ground state.", "In a crystal of molecules, the gap in r²SCAN+rVV10 was typically 35 to 45% narrower than by G₀W₀ in our tests."], "structure": {"cell": {"a": 4.469, "b": 9.947, "c": 11.995, "beta": 109.74}, "sites": [["C", "2a", 0, 0.0134, 0], ["C", "2a", 0.0096, 0.1032, 0.9118], ["C", "2a", 0.0184, 0.4666, 0.4574], ["C", "2a", 0.049, 0.3835, 0.3686], ["C", "2a", 0.2186, 0.4528, 0.5731], ["C", "2a", 0.2294, 0.0312, 0.1127], ["C", "2a", 0.2375, 0.2033, 0.9332], ["C", "2a", 0.2771, 0.2851, 0.393], ["C", "2a", 0.4548, 0.1324, 0.1338], ["C", "2a", 0.4517, 0.354, 0.599], ["C", "2a", 0.4625, 0.2199, 0.0439], ["C", "2a", 0.4829, 0.2699, 0.51], ["C", "2a", 0.7293, 0.1677, 0.5416], ["H", "2a", 0.1896, 0.5182, 0.6408], ["H", "2a", 0.2346, 0.0353, 0.6848], ["H", "2a", 0.2966, 0.2198, 0.3235], ["H", "2a", 0.6112, 0.3416, 0.6893], ["H", "2a", 0.6305, 0.1422, 0.2215], ["H", "2a", 0.6391, 0.2982, 0.0585], ["H", "2a", 0.8815, 0.1684, 0.6345], ["N", "2a", 0.762, 0.0839, 0.4655], ["F", "2a", 0.2307, 0.2843, 0.8423], ["F", "2a", 0.7878, 0.4407, 0.9278], ["F", "2a", 0.7921, 0.0952, 0.8031], ["F", "2a", 0.8459, 0.4017, 0.2577]], "relaxed_in": "r²SCAN+rVV10", "starting_structure": "a measured one from the Crystallography Open Database"}, "values": {"filled_shells": {"C 2p": {"electrons_per_atom": 2.6, "centre_eV": -5.29, "lower_mark_eV": -9.8, "upper_mark_eV": -1.1}, "H 1s": {"electrons_per_atom": 0.7, "centre_eV": -6.11, "lower_mark_eV": -9.9, "upper_mark_eV": -3.4}, "N 2p": {"electrons_per_atom": 3.5, "centre_eV": -3.48, "lower_mark_eV": -8.3, "upper_mark_eV": -0.9}, "F 2p": {"electrons_per_atom": 5.2, "centre_eV": -6.49, "lower_mark_eV": -9.6, "upper_mark_eV": -3.6}}, "shares_within_0.3_eV_of_the_valence_band_top_percent": {"C 2p": 82, "N 2p": 12, "F 2p": 5, "the rest": 1}, "shares_within_0.3_eV_of_the_conduction_band_bottom_percent": {"C 2p": 80, "N 2p": 14, "F 2p": 2, "the rest": 3}, "shares_of_the_highest_filled_state_percent": {"C 2p": 82, "N 2p": 13, "F 2p": 5, "the rest": 1}, "shares_of_the_lowest_empty_state_percent": {"C 2p": 80, "N 2p": 13, "F 2p": 3, "the rest": 4}}, "ground_state": {"method": "r²SCAN+rVV10", "program": "our DFT code", "energy_above_hull_meV_per_atom": 363, "magnetic_order": "none"}, "run_times": {"this_property": ["Our DFT code, r²SCAN+rVV10 single point with density of states (50 atoms, 54 k-points, 390-point k-mesh for the density of states): 3.6 min on 16 vCPUs (Intel Xeon)."]}}